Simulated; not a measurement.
{"formula": "NaCrVCl6", "space_group": "P-31c", "property": "relaxed structure and formation energy", "method": {"name": "r²SCAN+U (U = 1 eV on Cr and 1 eV on V)", "program": "dft", "known_error": "On oxides and halides with a U in our tests, it missed measured formation enthalpies by 0.03 eV per atom and volumes by 1% on average. Its competing phases and elements may have used any of our builds. Put on one zero, their energies agreed within 0.13 meV per atom in nine of ten, but about one magnetic run in fifty ended in another state."}, "notes": ["A learned potential took the relaxation's first steps, and DFT finished it. No distortion of lower symmetry was looked for, except any that an order of spins or orbitals brings, so the crystal may be unstable against one.", "The hull is built from a list of measured and predicted phases of these elements, in the same method. Most of those were relaxed by a learned potential and then loosely by DFT, which in a few left the potential's cell as it was.", "The energies of the metals with a U, and of O₂, F₂ and Cl₂, each have a shift that is fitted to measured formation enthalpies.", "The formation energy is relative to bcc Na, Cr's fitted energy, V's fitted energy and Cl₂'s fitted energy.", "Our list of phases has no other structure of this formula, so none was compared.", "In our tests on five chlorides and bromides, the gap in r²SCAN with a U was up to 1.5 eV too narrow.", "r²SCAN+U can choose the wrong magnetic order, or give one to a crystal that really has none."], "caution": "Some of these results are doubtful; see the notes after them.", "structure": {"cell": {"a": 6.269, "c": 12.178}, "sites": [["Na", "2b", 0, 0, 0], ["Cr", "2c", "1/3", "2/3", 0.25], ["V", "2d", "2/3", "1/3", 0.25], ["Cl", "12i", 0.0137, 0.3664, 0.1385]], "relaxed_in": "r²SCAN+U (U = 1 eV on Cr and 1 eV on V)", "before_relaxation": {"source": "a calculated one from the Alexandria database", "space_group": "P-31c", "cell": {"a": 6.286, "c": 12.424}, "sites": [["Na", "2b", 0, 0, 0], ["Cr", "2c", "1/3", "2/3", 0.25], ["V", "2d", "2/3", "1/3", 0.25], ["Cl", "12i", 0.0042, 0.364, 0.1411]]}}, "values": {"formation_energy_eV_per_atom": -1.635, "energy_above_hull_meV_per_atom": 0, "band_gap_eV": 1.04, "gap_is_direct": false, "least_direct_gap_eV": 1.05, "density_g_per_cm3": 2.71, "volume_Å3_per_atom": 23.03, "magnetic_order": "ferromagnetic", "kind_of_order_is_decided_in_this_method": false, "net_moment_μB_per_formula_unit": 6.0, "dimensions_of_bonding": 3, "is_polar": false, "nearest_neighbours_Å": {"Cr–Cl": 2.37, "V–Cl": 2.48, "Na–Cl": 2.82}, "neighbours": {"Na": "6 Cl at 2.82 Å [NaCl₆ octahedron]", "Cr": "6 Cl at 2.37 Å [CrCl₆ octahedron, angles 86 to 93°]", "V": "6 Cl at 2.48 Å [VCl₆ octahedron, angles 81 to 93°]", "Cl": "1 Cr at 2.37 Å, 1 V at 2.48 Å (Cr–Cl–V 96°) and 1 Na at 2.82 Å"}, "shortest_distances_of_other_pairs_Å": {"Cr–V": 3.62}, "lowest_mixture_of_other_formulas": [{"formula": "CrCl3", "space_group": "R-3", "share_of_atoms": 0.444, "formation_energy_eV_per_atom": -1.42, "structure_is_from": "the Materials Project"}, {"formula": "VCl2", "space_group": "P-3m1", "share_of_atoms": 0.278, "formation_energy_eV_per_atom": -1.615, "structure_is_from": "the Materials Project"}, {"formula": "Na6VCl8", "space_group": "Fm-3m", "share_of_atoms": 0.278, "formation_energy_eV_per_atom": -1.996, "structure_is_by_analogy": true}], "energy_above_that_mixture_meV_per_atom": -1}, "notes_on_the_results": {"notes": ["Through its 6 Cl, Na shares corners with 6 Cr and 6 V. Through its 6 Cl, Cr shares edges with 3 V, and corners with 6 Na. Through its 6 Cl, V shares edges with 3 Cr, and corners with 6 Na.", "The magnetic order is undecided, since the lowest states are too close to rank with confidence.", "Occupations of the d shells' natural orbitals, out of 1 for each spin, with U = 1 eV on Cr and 1 eV on V: Cr, majority 0.99 × 2, 0.98, 0.39 × 2 and minority 0.24 × 2, 0.07 × 3; V, majority 0.98 × 2, 0.97, 0.16 × 2 and minority 0.13 × 2, 0.03 × 3.", "The band gap is indirect, from L to M. At their nearest, the two edges' k-points lie 0.26 Å⁻¹ apart. Both edges of the gap belong to the majority spin. The least direct gap within one spin lies at a point near k = (0.43, −0.1, 0.25). Here k is in the reciprocal axes of the conventional cell."]}, "run_times": {"relaxation_and_ground_state": ["The learned potential PET-OMat, first guess at the structure, which DFT may not use (18 atoms): 9 s on 4 vCPUs (AMD EPYC).", "r²SCAN+U single point, 8 runs (18 atoms, 32 k-points): from 15 s (light settings) to 35 s (spin-polarised, light settings) on 4 vCPUs (Intel Xeon), summing to 3.4 min.", "r²SCAN+U single point, 12 runs (spin-polarised): from 12 s (36 atoms, 16 k-points, light settings) to 43 s (72 atoms, 8 k-points, light settings) on 16 vCPUs (Intel Xeon), summing to 5.5 min.", "r²SCAN+U relaxation (18 atoms, 75 k-points, spin-polarised, 6 steps): 25 s on 16 vCPUs (Intel Xeon).", "r²SCAN+U single point with band energies, 2 runs (18 atoms, 144 k-points, spin-polarised): 23 s (bands at 47 k-points) and 30 s (bands at 38 k-points) on 16 vCPUs (Intel Xeon).", "Together these used 2.1 vCPU-hours."]}}